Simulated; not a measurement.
{"formula": "AgGa2", "space_group": "P4/mmm", "property": "electric field gradients and quadrupole couplings", "method": {"name": "r²SCAN", "program": "dft", "known_error": "In our tests on 74 crystals, 83 quadrupole couplings of various elements lay typically 10% from the measured ones, and within 25% four times in five, though small ones can be far off."}, "notes": ["The gradients are for atoms at rest. Vzz is the tensor's principal value of largest size. A coupling is the size of eQVzz/h, for the isotope's tabulated quadrupole moment Q (Stone, IAEA, INDC(NDS)-0833, 2021)."], "caution": "Some of these results are doubtful; see the notes after them.", "values": {"sites": {"Ag": {"Vzz_1e21_V_per_m2": -1.34, "asymmetry": 0.0}, "Ga": {"Vzz_1e21_V_per_m2": -5.57, "asymmetry": 0.0, "Vzz_axis": "along c (towards a neighbouring Ga)", "isotope": "69Ga", "quadrupole_coupling_size_MHz": 23.0, "highest_NQR_line_MHz": 11.5}}}, "structure": {"cell": {"a": 2.955, "c": 6.16}, "sites": [["Ag", "1a", 0, 0, 0], ["Ga", "2h", 0.5, 0.5, 0.2983]], "relaxed_in": "r²SCAN", "starting_structure": "a calculated one, made by putting other elements into a structure from the Materials Project or the Crystallography Open Database and relaxing it with the learned potential PET-OMat"}, "ground_state": {"method": "r²SCAN", "program": "dft", "energy_above_hull_meV_per_atom": 54, "magnetic_order": "none"}, "notes_on_the_results": {"notes": ["By Löwdin's projections, Ga's p orbital along the axis of Vzz holds 0.80 electrons, and the two across it 0.67 each on average. These counts move charge from anions to cations, so they compare only between sites with like neighbours, and to about 0.03 electron. In our tests an imbalance of under 0.2 electron followed the gradient poorly.", "At Ag, a coarser mesh of k-points may change the gradient by up to a quarter, or by 0.04 × 10²¹ V/m² where it is small.", "The remaining notes are on the crystal's structure and ground state.", "Learned potentials relaxed some other structures of this formula and put them higher, and DFT didn't calculate them, so one may still be lower."]}, "run_times": {"this_property": ["r²SCAN single point with electric field gradients (3 atoms, 18,772 k-points): 11 s on 16 vCPUs (AMD EPYC).", "r²SCAN single point with electric field gradients (3 atoms, 7,056 k-points): 17 s on 4 vCPUs (AMD EPYC).", "r²SCAN single point (3 atoms, 3,872 k-points): 14 s on 4 vCPUs (AMD EPYC).", "Together these used 5.0 vCPU-minutes."]}}